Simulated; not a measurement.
{"material": "amorphous Si₈₃P₁₇ oxide", "nominal_atomic_percent": {"O": 67.59, "P": 5.51, "Si": 26.9}, "how_its_cells_were_made": "The learned potential PET-MAD-S 1.6 cooled 6 melts of about 101 atoms (starting temperature 4400 to 4500 K) at 98 to 99 K/ps, with its pressure corrected to DFT's, to 45% of their starting temperature, and then to 300 K in a few ps. VASP, in r²SCAN+rVV10 without spin, then relaxed each glass's atoms and volume at 0 K. Springs kept the hot anions from pairing. So fast a quench leaves more disorder than a real glass has, and the composition may really crystallise or unmix.", "cell": "Number 4 of 6. One cell's values scatter about the glass's.", "atoms_in_the_cell": {"O": 67, "P": 6, "Si": 26}, "structure": {"method": "A learned potential's quench, last relaxed in r²SCAN+rVV10 by our DFT code.", "cubic_cell_side_angstrom": 11.167, "positions_angstrom": {"O": [[9.21, 3.71, 4.7], [9.58, 9.86, 5.47], [10.18, 3.2, 2.48], [9.53, 10.07, 1.96], [8.75, 5.34, 6.73], [6.11, 2.7, 1.57], [4.81, 10.13, 6.27], [2.61, 9.66, 1.22], [3.15, 3.57, 10.46], [10.12, 6.1, 4.61], [10.14, 6.74, 10.74], [7.58, 0.45, 1.07], [3.85, 10.02, 3.4], [4.42, 10.8, 8.76], [8.32, 1.72, 3.46], [1.69, 2.51, 6.64], [3.17, 1.24, 2.72], [10.49, 3.25, 11.02], [5.53, 1.13, 10.65], [7.08, 0.06, 8.83], [10.4, 5.84, 1.89], [1.16, 5.24, 10.65], [5.22, 0.24, 1.89], [3.94, 5.22, 3.81], [0.06, 4.53, 6.41], [5.05, 0.77, 4.34], [0.93, 7.25, 8.9], [6.92, 3.59, 7.27], [2.18, 4.48, 8.21], [1.35, 3.09, 1.11], [2.89, 8.81, 7.68], [7.2, 10.63, 5.21], [8.16, 8.79, 3.81], [4.45, 3.09, 8.14], [7.89, 4.1, 2.55], [10.72, 8.07, 3.14], [9.09, 3.99, 8.89], [9.02, 10.37, 10.54], [8.32, 5.35, 0.49], [2.59, 4.9, 5.76], [5.02, 8.53, 1.51], [1.77, 0.72, 4.65], [0.34, 9.18, 7.25], [1.88, 3.13, 3.86], [1.25, 7.71, 0.3], [4.48, 5.46, 9.3], [5.81, 1.4, 6.61], [11.16, 0.51, 6.54], [3.08, 7.52, 2.87], [7.64, 8.36, 6.28], [6.03, 7.19, 10.6], [7.08, 5.6, 8.92], [1.52, 9.64, 9.73], [2.9, 5.23, 1.42], [8.72, 7.61, 1.5], [5.92, 9.74, 10.59], [7.91, 2.93, 11.06], [9.33, 10.41, 7.97], [0.67, 1.29, 2.5], [2.56, 0.12, 7.04], [3.65, 8.31, 10.46], [4.76, 3.61, 5.57], [6.01, 4.73, 0.17], [10.2, 1.06, 0.78], [4.83, 6.1, 6.06], [9.25, 1.5, 9.32], [1.29, 5.92, 3.46]], "P": [[8.1, 9.32, 5.3], [4.1, 5.05, 5.37], [8.85, 3.08, 3.29], [9.36, 6.34, 0.86], [4.31, 0.3, 3.09], [1.76, 1.74, 3.44]], "Si": [[9.22, 2.93, 10.1], [9.84, 4.89, 5.64], [3.57, 4.15, 9.01], [9.08, 11.11, 0.83], [6.2, 1.25, 0.96], [5.91, 5.69, 10.03], [10.98, 6.47, 3.32], [3.63, 8.87, 2.24], [11.01, 2.41, 1.27], [8.66, 0.02, 9.19], [1.49, 0.99, 6.24], [10.41, 10.28, 6.82], [1.41, 8.72, 8.36], [1.58, 4.11, 6.75], [5.72, 11.04, 9.67], [3.69, 10.21, 7.44], [5.78, 0.11, 5.68], [2.8, 5.92, 2.87], [9.3, 8.68, 2.65], [5.5, 2.97, 6.91], [2.24, 8.91, 11.0], [5.17, 8.42, 11.06], [2.13, 4.26, 0.35], [7.95, 4.65, 7.96], [0.59, 6.69, 10.39], [7.16, 3.9, 0.99]]}}, "density": {"method": "The volume that VASP's r²SCAN+rVV10 gave after the learned potential's quench.", "known_error": "It was 4% from the measured density (root mean square) in 45 oxide glasses and dense films.", "g_per_cm3": 2.37}, "thermal_conductivity": {"method": "Calculated by the harmonic theory of Allen and Feldman, in r²SCAN+rVV10 without spin, by our plane-wave PAW DFT code. That relaxed the cell's atoms again at its volume, to 0.003 eV/Å, and found its force constants by perturbation theory, at 500 eV and Γ. They were interpolated to 4×4×4 wavevectors, with the long-ranged forces of the Born charges. A mode's diffusivity sums its couplings to the others by the heat flux, and we gave that sum's delta function a Gaussian's standard deviation of 1.6 meV, which is four spacings of the lower half of the modes. The modes have Bose–Einstein statistics, and the structure is frozen at every temperature. Anharmonicity, the long free paths of sound waves, any electrons' heat and a film's interfaces are left out.", "known_error": "It usually reads low, and it failed its check on films. For about 55 bulk oxide glasses at room temperature, it gave a median 0.8 of the measured value, and 0.65 to 1.1 for eight in ten. About a quarter of those were measured as diffusivities, which we multiplied by our own heat capacities. For 19 oxide and nitride films the median was 0.8 too, but that range was 0.5 to 1.6, and it predicted the changes between one laboratory's films no better than assuming none. In–Zn and In–Ga–Zn oxides read 0.45 to 0.75, and no oxide of Hf or Zr could be checked. Other temperatures are nearly unchecked, and the cold values can be much lower still, as Si₃N₄'s was at 100 K.", "at_300_k_w_per_m_k": 0.875, "along_x_y_and_z_at_300_k_w_per_m_k": [0.917, 0.792, 0.915], "by_temperature_w_per_m_k": {"100 K": 0.425, "150 K": 0.594, "200 K": 0.716, "250 K": 0.806, "300 K": 0.875, "400 K": 0.972, "500 K": 1.03, "600 K": 1.08}}, "dielectric_response": {"method": "Perturbation theory in r²SCAN+rVV10 by our DFT code, on a shifted 2×2×2 mesh, with the ions' part from the harmonic modes at Γ. One soft mode can dominate that part in a cell.", "known_error": "These weren't themselves checked against measurements. In 356 oxide cells both constants were a median 2% above those of a method in VASP, whose static constant erred by about 25% against measured oxides. That one was 1.6 to 1.8 times too high for five of nine films with much La or Zr, and only 0.4 to 0.6 of the four highest measured constants, those of Nb₂O₅, SrTa₂O₆, LaLuO₃ and a bismuth borate.", "electronic_dielectric_constant": 2.23, "static_dielectric_constant": 4.26, "mean_born_charges_e": {"O": -1.59, "P": 3.46, "Si": 3.29}}, "run_times": ["r²SCAN+rVV10 relaxation, perturbation theory with a field and Allen–Feldman sums in our DFT code (99 atoms): 417 s on 16 vCPUs (AMD EPYC)."]}